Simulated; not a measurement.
{"formula": "LaPd2Sn2", "space_group": "I4/mmm", "property": "Mössbauer parameters", "of": {"nucleus": "119Sn"}, "method": {"name": "r²SCAN", "program": "dft", "known_error": "In our tests its isomer shifts missed 27 measured ones by 0.12 mm/s on average, and its splittings were typically a quarter off, and too large for tin(II)."}, "notes": ["The parameters are for atoms at rest. Velocities are for the γ ray of 23.87 keV. The splitting has the sign of eQVzz, for the excited level's tabulated quadrupole moment Q of −132 mb (Stone, IAEA, INDC(NDS)-0833, 2021).", "The isomer shift is against CaSnO₃ or SnO₂, from the density at the nucleus by a straight line that is fitted to the measured shifts of 27 sites. How well it ranks similar crystals hasn't been tested.", "Spin–orbit coupling is left out, which can move the gradients at and beside Sn. In our tests it moved some heavy elements' by next to nothing, and Bi's in Bi₂Se₃ by over half."], "caution": "The crystal's structure or ground state is in some doubt; see the notes after the results.", "structure": {"cell": {"a": 4.656, "c": 10.664}, "sites": [["La", "2a", 0, 0, 0], ["Pd", "4d", 0, 0.5, 0.25], ["Sn", "4e", 0, 0, 0.3677]], "relaxed_in": "r²SCAN", "starting_structure": "a guess, made by putting other elements into another crystal's structure, and relaxing or resizing it with learned potentials"}, "values": {"sites": {"Sn": {"isomer_shift_mm_per_s": 1.72, "quadrupole_splitting_mm_per_s": -0.86, "Vzz_1e21_V_per_m2": 10.4, "asymmetry": 0, "Vzz_axis": "along c (towards a neighbouring Sn)"}}}, "ground_state": {"method": "r²SCAN", "program": "dft", "energy_above_hull_meV_per_atom": 38, "magnetic_order": "none"}, "notes_on_the_results": {"notes": ["By Löwdin's projections, Sn's valence shell holds 1.36 s and 2.91 p electrons, of which the p orbital along the axis of Vzz holds 0.86 electrons, and the two across it 1.03 each on average. These counts move charge from anions to cations, so they compare only between sites with like neighbours, and to about 0.03 electron. In our tests an imbalance of under 0.2 electron followed the gradient poorly. In a few test crystals an s electron was worth about +3.6 mm/s of shift, and a p electron −0.4.", "The remaining notes are on the crystal's structure and ground state.", "The crystal lies 38 meV per atom above another structure of this formula, one built by analogy with a form of CePd₂Sn₂, in space group P4/nmm."]}, "run_times": {"this_property": ["r²SCAN single point with electric field gradients (5 atoms, 3,888 k-points): 6 s on 16 vCPUs (AMD EPYC).", "r²SCAN single point with electric field gradients (5 atoms, 1,600 k-points): 24 s on 4 vCPUs (Intel Xeon).", "r²SCAN single point (5 atoms, 864 k-points): 18 s on 4 vCPUs (Intel Xeon).", "Together these used 4.4 vCPU-minutes."]}}